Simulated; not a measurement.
{"formula": "ScAl7N8", "space_group": "Cm", "property": "a dopant's or impurity's charge states, levels and formation energy", "of": {"defect": "interstitial Co"}, "series": ["Guests between the atoms in ScAl7N8 (Cm)", "Co between the atoms in different crystals"], "results": {"r²SCAN": {"method": {"name": "r²SCAN supercell at one k-point, searched from several starting structures in PBEsol, corrected for its size, and set against HSE06's band edges, with the energies of the states that are stable or nearly so from a larger supercell of 128 atoms", "program": "VASP 6.6.1 for the supercells and the alignment of the band edges, and our DFT code for the host's permittivities, gap in HSE06 and competing phases, with our own scripts for the search, the relaxations and the size correction", "known_error": "As it's run here, against 10 measured levels of interstitials (all in Si or Ge), this method was 0.08 eV off on average, or 7% of the gap (18% at worst), where guessing mid-gap is 27% off. Any that it didn't find in the gap (2) count as at its edge. That passed our mark. The tests of the method as it's run here weren't blind: the calculation, and our rules for which values count, were refined after results on those cases had been seen, though nothing was fitted to them. Formation energies were checked only for 8 interstitial 3d metals in Si, and were 0.43 eV (16%) from measured ones on average, and mostly too low.", "formation_energies": "They are VASP's, all lowered by 0.06 eV, which is our DFT code's difference from it on single points at a charge of +1, each with its own elements. That is because VASP's PAW files here are lighter. At a charge of −1 the shifted energy still lies about 0.11 eV below our DFT code's."}, "values": {"host_band_gap_in_HSE06_eV": 5.35, "stable_charges": [3, 2, 1, 0, -1], "further_charges_may_be_stable": true, "transition_levels": [{"charges": "+3/+2", "above_valence_band_eV": 1.34, "below_conduction_band_eV": 4.01}, {"charges": "+2/+1", "above_valence_band_eV": 2.15, "below_conduction_band_eV": 3.2}, {"charges": "+1/0", "above_valence_band_eV": 3.67, "below_conduction_band_eV": 1.68}, {"charges": "0/-1", "above_valence_band_eV": 4.31, "below_conduction_band_eV": 1.04}], "formation_energy_with_fermi_level_at_valence_band_top_eV": {"+3": -1.97, "+2": -0.64, "+1": 1.51, "0": 5.18, "-1": 9.49, "-2": 15.21}, "formation_energy_with_fermi_level_in_mid_gap_eV": 4.18, "growth_for_these_energies": {"favours_the_defect": "most", "chemical_potentials_from_elements_at_0_K_eV": {"Co": 0.0}, "in_equilibrium_with": ["elemental Co"]}, "unpaired_electrons": {"+3": 0, "+2": 1, "+1": 2, "0": 1, "-1": 0}, "capture_of_a_carrier": {"charge_before": 2, "captures": "electron", "zero_phonon_line_eV": 3.2, "relaxation_energy_eV": 0.66, "mean_phonon_energy_meV": 81, "huang_rhys_factor": 8.1, "classical_barrier_to_nonradiative_capture_eV": 2.46, "emission_peak_if_radiative_eV": 2.54, "emission_width_at_300_K_eV": 0.57}}, "bader_charges": {"method": "Bader's partition of r²SCAN's density in our DFT code, on VASP's structures and spins, in units of e. They are usually much smaller than formal charges.", "by_the_cell's_charge": {"+3": {"guest": 0.89, "nearest_neighbours": [{"element": "Al", "count": 3, "mean_charge": 2.5, "in_the_perfect_crystal": 2.5}, {"element": "N", "count": 6, "mean_charge": -2.17, "in_the_perfect_crystal": -2.39}]}, "+2": {"guest": 0.67, "nearest_neighbours": [{"element": "Al", "count": 3, "mean_charge": 2.49, "in_the_perfect_crystal": 2.5}, {"element": "N", "count": 6, "mean_charge": -2.25, "in_the_perfect_crystal": -2.39}]}, "+1": {"guest": 0.37, "nearest_neighbours": [{"element": "Al", "count": 3, "mean_charge": 2.48, "in_the_perfect_crystal": 2.5}, {"element": "N", "count": 6, "mean_charge": -2.3, "in_the_perfect_crystal": -2.39}]}, "0": {"guest": -0.28, "nearest_neighbours": [{"element": "Al", "count": 2, "mean_charge": 2.47, "in_the_perfect_crystal": 2.5}, {"element": "N", "count": 2, "mean_charge": -2.28, "in_the_perfect_crystal": -2.5}]}, "−1": {"guest": -0.76, "nearest_neighbours": [{"element": "Al", "count": 2, "mean_charge": 2.46, "in_the_perfect_crystal": 2.5}, {"element": "N", "count": 2, "mean_charge": -2.32, "in_the_perfect_crystal": -2.5}]}}}, "second_code": {"method": "Our DFT code repeated the stable states in r²SCAN as single points on VASP's structures and spins, with its own PAW files and its own energies of the elements. It then searched each for a lower electronic state, with the spin free and the atoms held. The structures, the band edges, any change in a larger supercell and any hydrogen-like estimate are taken from the first calculation, so those aren't checked.", "levels_above_valence_band": {"(+3/+2)": {"VASP_eV": 1.34, "dft_eV": 1.33, "difference_as_percent_of_the_gap": -0.1}, "(+2/+1)": {"VASP_eV": 2.15, "dft_eV": 2.14, "difference_as_percent_of_the_gap": -0.2}, "(+1/0)": {"VASP_eV": 3.67, "dft_eV": 3.74, "difference_as_percent_of_the_gap": 1.3}, "(0/−1)": {"VASP_eV": 4.31, "dft_eV": 4.35, "difference_as_percent_of_the_gap": 0.7}}, "formation_energy_from_the_elements_in_mid_gap": {"VASP_eV": 4.25, "dft_eV": 4.18, "difference_as_percent": -1.5}, "search_by_charge": {"+3": "It found no state more than 0.05 eV lower.", "+2": "It found no state more than 0.05 eV lower.", "+1": "It found no state more than 0.05 eV lower.", "0": "It found no state more than 0.05 eV lower.", "−1": "It found no state more than 0.05 eV lower."}}, "g0w0": {"method": "Our DFT code ran G₀W₀ from r²SCAN, without spin–orbit coupling, on the host's own cell, with a k-mesh of 3×3×3, and on the defect's closed shells, with the supercell's 64 sites and one k-point. A closed shell's quasiparticle gives the level with the atoms held, and our own code corrects that for the cell's size, taking its charge as a point. VASP's energy of the relaxation that follows is added where an electron leaves, and subtracted where one arrives. A level that takes several electrons at once is the mean of its steps. These levels weren't converged in the cell's size or checked against measurements, and a d or f level can depend strongly on the functional from which G₀W₀ starts.", "host's_gap_eV": 5.98, "levels": {"(+3/+2)": {"r²SCAN's_level_as_percent_of_HSE06's_gap": 25, "G₀W₀'s_level_above_its_valence_band_eV": 1.52, "as_percent_of_its_gap": 25, "steps": [{"from_charge": 3, "to_charge": 2, "G₀W₀'s_level_with_the_atoms_held_eV": 2.23, "r²SCAN's_relaxation_energy_eV": 0.7, "change_in_a_larger_supercell_eV": -0.01}]}, "(0/−1)": {"r²SCAN's_level_as_percent_of_HSE06's_gap": 81, "G₀W₀'s_level_above_its_valence_band_eV": 4.65, "as_percent_of_its_gap": 78, "steps": [{"from_charge": -1, "to_charge": 0, "G₀W₀'s_level_with_the_atoms_held_eV": 3.79, "r²SCAN's_relaxation_energy_eV": 0.71, "change_in_a_larger_supercell_eV": 0.14}]}}}}, "HSE06": {"method": {"name": "HSE06 supercell at one k-point, with the atoms relaxed from where r²SCAN left them after a search in PBEsol, and also from where the other hybrid did, and corrected for its size, with r²SCAN's changes of energy in a larger supercell of 128 atoms", "program": "Our DFT code, after the semilocal runs in VASP 6.6.1, with our own scripts for the search, the relaxations and the size correction", "known_error": "As it's run here, against 9 measured levels of interstitials (all in Si or Ge), this method was 0.13 eV off on average, or 12% of the gap (28% at worst), where guessing mid-gap is 26% off. Any that it didn't find in the gap (2) count as at its edge. That missed our pass mark, since it lacked over a fifth of the levels. It gave no value for 1 more. The tests of the method as it's run here weren't blind: the calculation, and our rules for which values count, were refined after results on those cases had been seen, though nothing was fitted to them."}, "values": {"host_band_gap_eV": 5.35, "stable_charges": [3, 2, 1, 0, -1], "further_charges_may_be_stable": true, "transition_levels": [{"charges": "+3/+2", "above_valence_band_eV": 0.94, "below_conduction_band_eV": 4.4}, {"charges": "+2/+1", "above_valence_band_eV": 1.95, "below_conduction_band_eV": 3.4}, {"charges": "+1/0", "above_valence_band_eV": 3.85, "below_conduction_band_eV": 1.49}, {"charges": "0/-1", "above_valence_band_eV": 4.73, "below_conduction_band_eV": 0.62}], "capture_of_a_carrier": {"charge_before": 2, "captures": "electron", "zero_phonon_line_eV": 3.4, "relaxation_energy_eV": 0.81, "mean_phonon_energy_meV": 84, "huang_rhys_factor": 9.6, "classical_barrier_to_nonradiative_capture_eV": 2.07, "emission_peak_if_radiative_eV": 2.59, "emission_width_at_300_K_eV": 0.64}}}, "DD-RSH-CAM": {"method": {"name": "DD-RSH-CAM supercell at one k-point, with the atoms relaxed from where r²SCAN left them after a search in PBEsol, and also from where the other hybrid did, and corrected for its size, with r²SCAN's changes of energy in a larger supercell of 128 atoms", "program": "Our DFT code, after the semilocal runs in VASP 6.6.1, with our own scripts for the search, the relaxations and the size correction", "known_error": "As it's run here, against 9 measured levels of interstitials (all in Si or Ge), this method was 0.23 eV off on average, or 20% of the gap (54% at worst), and mostly too high, where guessing mid-gap is 26% off. Any that it didn't find in the gap (2) count as at its edge. That missed our pass mark, since it lacked over a fifth of the levels. It gave no value for 1 more. The tests of the method as it's run here weren't blind: the calculation, and our rules for which values count, were refined after results on those cases had been seen, though nothing was fitted to them."}, "values": {"host_band_gap_eV": 6.0, "stable_charges": [3, 2, 1, 0, -1], "transition_levels": [{"charges": "+3/+2", "above_valence_band_eV": 0.05, "below_conduction_band_eV": 5.95}, {"charges": "+2/+1", "above_valence_band_eV": 3.19, "below_conduction_band_eV": 2.81}, {"charges": "+1/0", "above_valence_band_eV": 5.14, "below_conduction_band_eV": 0.86}, {"charges": "0/-1", "above_valence_band_eV": 5.64, "below_conduction_band_eV": 0.37}], "capture_of_a_carrier": {"charge_before": 1, "captures": "hole", "zero_phonon_line_eV": 3.19, "relaxation_energy_eV": 0.71, "mean_phonon_energy_meV": 92, "huang_rhys_factor": 7.7, "classical_barrier_to_nonradiative_capture_eV": 2.17, "emission_peak_if_radiative_eV": 2.48, "emission_width_at_300_K_eV": 0.62}}}}, "agreement": "The functionals r²SCAN, HSE06 and DD-RSH-CAM agree that this defect can turn positive (a donor level) or negative (an acceptor level), and that it is stable at a charge of +3, +2, +1, 0 and −1. A level counts here however deep it is, and needn't dope the crystal. Further charges may be stable in r²SCAN and HSE06. Of the levels that can be compared, (+3/+2) differs most: r²SCAN, HSE06 and DD-RSH-CAM put it 25%, 18% and 1% of the way up their gaps, and differ by 24% of the gap. These results aren't independent: the hybrids start from r²SCAN's structures and spins, or from each other's, and try no other charge, and r²SCAN takes HSE06's band edges. At a charge of +2 their spins differ, with a net moment of 1 μB in r²SCAN, 1 μB in HSE06 and 3 μB in DD-RSH-CAM.", "formation_energy_from_the_elements_in_mid_gap": {"about": "The guest comes from its element at 0 K, and any atom that it replaces returns to its own, so no compound limits their chemical potentials. The Fermi level is in the middle of HSE06's gap, and each method has its own lowest charge there. The elements have r²SCAN's structures and magnetic orders in each method, but for weak moments and moves worth under 0.05 eV, and any change that r²SCAN found in a larger supercell is added in each. Unless it's noted otherwise, the r²SCAN and rev-vdW-DF2 values are VASP's, shifted by our DFT code's difference from it on single points in r²SCAN. The HSE06 value comes from the same code and supercells as its levels, with no dispersion forces. The rev-vdW-DF2 value comes from single points in VASP on r²SCAN's structures and spins, at each charge within 0.5 eV of the lowest in r²SCAN. HSE06's and rev-vdW-DF2's formation energies haven't been checked against measurements. HSE06's value rests on elemental Co, and a hybrid is poorly suited to a magnetic metal.", "r²SCAN": {"program": "VASP, shifted towards our DFT code", "charge": 1, "energy_eV": 4.18}, "HSE06": {"program": "our DFT code", "charge": 1, "energy_eV": 3.42, "by_charge_with_fermi_level_at_valence_band_top_eV": {"+3": -2.14, "+2": -1.2, "+1": 0.75, "0": 4.61, "−1": 9.33}}, "rev-vdW-DF2": {"program": "VASP, shifted towards our DFT code", "charge": 1, "energy_eV": 4.54}, "agreement": {"on_the_sign": "they agree", "spread_eV": 1.12, "spread_as_percent_of_the_mean_size": 28}}, "explaining_quantities": {"about": "These are for the first supercell, and the charges that came out stable, except those whose energy is only an estimate. Each functional relaxes from the last one's structure, and stops once it's predicted to gain under 8 meV more (16 in r²SCAN, after its first step), so distances may be a few hundredths of an Å off its own minimum, or still the last one's. One k-point can split bonds that should be equal, by as much as 6% for a soft centre in a narrow gap, and so a splitting of that size doesn't show a real distortion. A guest's move off its site may be false too. Orbitals are Kohn–Sham ones at the supercell's one k-point, which misses the band edges, and count from that functional's own valence-band top with no correction for the cell's charge, so they aren't transition levels. The nearest atoms needn't all be bonded.", "host_band_edges_on_r²SCAN's_structure_with_the_mean_potentials_aligned": {"r²SCAN": {"valence_band_top_eV": 0.0, "conduction_band_bottom_eV": 4.67}, "HSE06": {"valence_band_top_eV": -0.62, "conduction_band_bottom_eV": 4.72}}, "host_static_permittivity_in_r²SCAN_principal_values": [8.4, 8.5, 10.1], "r²SCAN": {"moments_and_shares": "within VASP's atomic spheres", "by_charge": {"+3": {"nearest_atoms_Å": {"N": [1.93, 1.93, 1.94, 2.08, 2.17, 2.17], "Al": [2.21, 2.21, 2.23]}, "largest_move_of_a_host_atom_Å": 0.29, "the_cell's_moment_μB": 0, "highest_filled_orbital": {"eV": -0.16, "percent_on_the_guest": 12}, "lowest_empty_orbital": {"eV": 2.1, "percent_on_the_guest": 66}}, "+2": {"nearest_atoms_Å": {"N": [1.93, 2.0, 2.0, 2.07, 2.3, 2.31], "Al": [2.2, 2.2, 2.24]}, "largest_move_of_a_host_atom_Å": 0.26, "the_cell's_moment_μB": 1, "moment_on_the_guest_μB": 0.88, "highest_filled_orbital": {"eV": 1.4, "percent_on_the_guest": 62}, "lowest_empty_orbital": {"eV": 2.35, "percent_on_the_guest": 64}}, "+1": {"nearest_atoms_Å": {"N": [1.99, 2.0, 2.0, 2.28, 2.4, 2.4], "Al": [2.22, 2.22, 2.24, 2.47, 2.47, 2.47]}, "largest_move_of_a_host_atom_Å": 0.2, "the_cell's_moment_μB": 2, "moment_on_the_guest_μB": 1.7, "highest_filled_orbital": {"eV": 1.83, "percent_on_the_guest": 87}, "lowest_empty_orbital": {"eV": 4.59, "percent_on_the_guest": 70}}, "0": {"nearest_atoms_Å": {"N": [1.85, 1.89], "Al": [2.12, 2.21]}, "largest_move_of_a_host_atom_Å": 0.99, "the_cell's_moment_μB": 1, "moment_on_the_guest_μB": 1.0, "highest_filled_orbital": {"eV": 2.43, "percent_on_the_guest": 86}, "lowest_empty_orbital": {"eV": 3.74, "percent_on_the_guest": 89}}, "-1": {"nearest_atoms_Å": {"N": [1.88, 1.97], "Al": [2.1, 2.2]}, "largest_move_of_a_host_atom_Å": 0.95, "the_cell's_moment_μB": 0, "highest_filled_orbital": {"eV": 2.87, "percent_on_the_guest": 89}, "lowest_empty_orbital": {"eV": 4.7, "percent_on_the_guest": 20}}}}, "HSE06": {"moments_and_shares": "Hirshfeld's and Voronoi's, in our DFT code", "by_charge": {"+3": {"nearest_atoms_Å": {"N": [1.93, 1.93, 1.93, 2.06, 2.15, 2.15], "Al": [2.22, 2.22, 2.24]}, "largest_move_of_a_host_atom_Å": 0.3, "the_cell's_moment_μB": 0, "highest_filled_orbital": {"eV": -0.21, "percent_on_the_guest": 1}, "lowest_empty_orbital": {"eV": 3.42, "percent_on_the_guest": 57}}, "+2": {"nearest_atoms_Å": {"N": [1.93, 2.01, 2.01, 2.06, 2.28, 2.28], "Al": [2.2, 2.2, 2.25]}, "largest_move_of_a_host_atom_Å": 0.26, "the_cell's_moment_μB": 1, "moment_on_the_guest_μB": 0.87, "highest_filled_orbital": {"eV": 0.88, "percent_on_the_guest": 39}, "lowest_empty_orbital": {"eV": 3.85, "percent_on_the_guest": 58}}, "+1": {"nearest_atoms_Å": {"N": [2.0, 2.01, 2.01, 2.27, 2.37, 2.37], "Al": [2.22, 2.22, 2.24, 2.49, 2.49, 2.5]}, "largest_move_of_a_host_atom_Å": 0.21, "the_cell's_moment_μB": 2, "moment_on_the_guest_μB": 1.71, "highest_filled_orbital": {"eV": 1.46, "percent_on_the_guest": 73}, "lowest_empty_orbital": {"eV": 5.93, "percent_on_the_guest": 9}}, "0": {"nearest_atoms_Å": {"N": [1.85, 1.88], "Al": [2.12, 2.21]}, "largest_move_of_a_host_atom_Å": 0.99, "the_cell's_moment_μB": 1, "moment_on_the_guest_μB": 1.01, "highest_filled_orbital": {"eV": 2.17, "percent_on_the_guest": 66}, "lowest_empty_orbital": {"eV": 5.6, "percent_on_the_guest": 18}}, "-1": {"nearest_atoms_Å": {"N": [1.88, 1.96], "Al": [2.1, 2.2]}, "largest_move_of_a_host_atom_Å": 0.94, "the_cell's_moment_μB": 0, "highest_filled_orbital": {"eV": 2.61, "percent_on_the_guest": 73}, "lowest_empty_orbital": {"eV": 5.58, "percent_on_the_guest": 16}}}}, "DD-RSH-CAM": {"moments_and_shares": "Hirshfeld's and Voronoi's, in our DFT code", "by_charge": {"+3": {"nearest_atoms_Å": {"N": [1.92, 1.92, 1.92, 2.06, 2.15, 2.15], "Al": [2.23, 2.23, 2.25]}, "largest_move_of_a_host_atom_Å": 0.31, "the_cell's_moment_μB": 0, "highest_filled_orbital": {"eV": -0.23, "percent_on_the_guest": 0}, "lowest_empty_orbital": {"eV": 5.12, "percent_on_the_guest": 58}}, "+2": {"nearest_atoms_Å": {"N": [1.99, 2.0, 2.0, 2.2, 2.29, 2.29], "Al": [2.24, 2.24, 2.27]}, "largest_move_of_a_host_atom_Å": 0.28, "the_cell's_moment_μB": 3, "moment_on_the_guest_μB": 2.61, "highest_filled_orbital": {"eV": -0.11, "percent_on_the_guest": 10}, "lowest_empty_orbital": {"eV": 5.94, "percent_on_the_guest": 47}}, "+1": {"nearest_atoms_Å": {"N": [2.05, 2.07, 2.07, 2.23, 2.3, 2.3], "Al": [2.18, 2.18, 2.19, 2.55, 2.55, 2.56]}, "largest_move_of_a_host_atom_Å": 0.22, "the_cell's_moment_μB": 2, "moment_on_the_guest_μB": 1.83, "highest_filled_orbital": {"eV": 0.94, "percent_on_the_guest": 71}, "lowest_empty_orbital": {"eV": 6.8, "percent_on_the_guest": 0}}, "0": {"nearest_atoms_Å": {"N": [1.9, 1.93], "Al": [2.15, 2.21]}, "largest_move_of_a_host_atom_Å": 1.0, "the_cell's_moment_μB": 1, "moment_on_the_guest_μB": 1.45, "highest_filled_orbital": {"eV": 3.34, "percent_on_the_guest": 44}, "lowest_empty_orbital": {"eV": 6.31, "percent_on_the_guest": 20}}, "-1": {"nearest_atoms_Å": {"N": [1.94, 1.98], "Al": [2.16, 2.22]}, "largest_move_of_a_host_atom_Å": 0.98, "the_cell's_moment_μB": 0, "moment_on_the_guest_μB": 1.33, "highest_filled_orbital": {"eV": 4.32, "percent_on_the_guest": 25}, "lowest_empty_orbital": {"eV": 6.55, "percent_on_the_guest": 15}}}}}, "structure": {"host": {"relaxed_in": "r²SCAN", "relaxed_by": "our DFT code", "cell": {"a": 10.037, "b": 6.322, "c": 7.426, "beta": 132.42}, "sites": [["Sc", "2a", 0, 0, 0], ["Al", "2a", 0.0914, 0, 0.6677], ["Al", "2a", 0.5068, 0, 0.0055], ["Al", "2a", 0.5827, 0, 0.6645], ["Al", "4b", 0.2545, 0.253, 0.5017], ["Al", "4b", 0.3413, 0.2476, 0.1728], ["N", "2a", 0.2063, 0, 1.0004], ["N", "2a", 0.2828, 0, 0.6684], ["N", "2a", 0.7005, 0, 0.0034], ["N", "2a", 0.7621, 0, 0.6476], ["N", "4b", 0.0329, 0.2643, 0.1804], ["N", "4b", 0.4455, 0.2523, 0.5034]], "starting_structure": "an ordered model of a disordered alloy, made by putting other elements into a structure from the Materials Project or the Crystallography Open Database and relaxing it with the learned potential PET-OMat"}, "defect_in_r²SCAN": {"supercell_vectors_Å": [[-5.012, 6.322, 5.48], [5.012, 6.322, -5.48], [-5.026, 6.322, -5.484]], "the_16_nearest_atoms_from_the_guest_by_charge_Å": {"+3": [["N", 1.07, -1.4, -0.8], ["N", 1.07, 1.4, -0.8], ["N", 1.04, 0.0, 1.63], ["N", -1.15, 0.0, -1.73], ["N", -1.26, -1.53, 0.88], ["N", -1.26, 1.53, 0.88], ["Al", -0.88, 1.76, -1.0], ["Al", -0.89, -1.77, -1.0], ["Al", -0.92, 0.0, 2.03], ["Al", 1.84, -1.62, 0.95], ["Al", 1.84, 1.62, 0.95], ["Al", 1.86, 0.0, -1.88], ["Al", -0.65, 0.0, -3.65], ["Al", -3.24, 1.59, 0.91], ["Al", -3.24, -1.59, 0.91], ["Al", -0.67, 3.18, 1.82]], "+2": [["N", 0.99, 0.0, 1.66], ["N", 1.06, -1.49, -0.81], ["N", 1.06, 1.49, -0.81], ["N", -1.19, 0.0, -1.69], ["Al", -0.9, 1.77, -0.93], ["Al", -0.9, -1.77, -0.92], ["Al", -0.99, 0.0, 2.01], ["N", -1.38, 1.58, 0.95], ["N", -1.38, -1.59, 0.95], ["Al", 1.78, 0.0, -1.83], ["Al", 1.77, 1.63, 0.96], ["Al", 1.77, -1.63, 0.96], ["Al", -0.71, 0.0, -3.61], ["Al", -0.74, 3.17, 1.86], ["Al", -0.74, -3.18, 1.86], ["Sc", -3.31, 0.0, -1.8]], "+1": [["N", 0.92, 0.0, 1.77], ["N", 0.96, -1.53, -0.87], ["N", 0.96, 1.53, -0.87], ["Al", -1.03, -1.71, -0.96], ["Al", -1.03, 1.71, -0.96], ["Al", -1.07, 0.0, 1.97], ["N", -1.39, 0.0, -1.8], ["N", -1.52, 1.6, 0.93], ["N", -1.52, -1.6, 0.93], ["Al", 1.62, -1.61, 0.95], ["Al", 1.62, 1.61, 0.95], ["Al", 1.63, 0.0, -1.86], ["Al", -0.89, 0.0, -3.65], ["Al", -0.88, -3.17, 1.83], ["Al", -0.88, 3.17, 1.83], ["N", 1.02, 3.17, 1.83]], "0": [["N", 1.68, 0.13, 0.77], ["N", -1.55, 0.13, -1.07], ["Al", -1.84, 0.16, 1.04], ["Al", 1.82, 0.17, -1.24], ["Al", -0.87, -1.48, -1.97], ["N", 1.09, -1.46, -2.01], ["Al", -0.85, 1.74, -1.95], ["N", 1.09, 1.77, -2.01], ["Al", 1.77, -1.48, 1.75], ["N", -1.75, -1.43, 1.93], ["Al", 1.76, 1.74, 1.74], ["Sc", -0.87, -2.86, 0.79], ["N", -1.76, 1.75, 1.93], ["N", 1.22, -3.0, 0.8], ["Sc", -0.87, 3.17, 0.8], ["N", -1.55, -3.01, -1.13]], "-1": [["N", 1.69, -0.36, 0.73], ["N", -1.6, -0.36, -1.1], ["Al", -1.81, -0.41, 0.99], ["Al", 1.77, -0.4, -1.25], ["Al", -0.88, 1.24, -1.92], ["N", 1.1, 1.25, -2.05], ["Al", 1.72, 1.25, 1.69], ["Sc", -0.84, 2.53, 0.72], ["Al", -0.87, -1.93, -1.94], ["N", -1.8, 1.19, 1.93], ["N", 1.08, -2.0, -2.05], ["Al", 1.73, -1.95, 1.7], ["N", 1.25, 2.82, 0.77], ["N", -1.8, -1.98, 1.91], ["Al", 1.68, 2.78, -1.06], ["N", -1.6, 2.81, -1.16]]}}}, "notes": {"on all the methods": ["Charges from +3 to −3 were calculated, in a supercell of 64 atoms whose images lie 9.8 Å apart. There, at one mean-value k-point, away from Γ, VASP relaxed 194 defect structures with PBEsol, and then, with r²SCAN, the best at each charge that the defect held. A relaxation stops, often at its first step in the second functional, once it is predicted to gain under 4 meV more in the first or 8 meV in the second (16 after its first step), and that gain is counted. One that runs out of steps may have up to 50 meV left. The size correction (after Kumagai and Oba) uses a static permittivity of 8.4 to 10.1 by axis. Of the structures in PBEsol, 84 began from random places, at charges of +3, +2, +1, 0, −1, −2 and −3. Where PBEsol left other forms near the best there, the lowest few were relaxed in r²SCAN too. Last, eight in PBEsol began from the best structure of a nearby charge. That stage, with its finds carried to nearby charges, lowered the first supercell's own state by 0.53 eV at 0, 0.61 eV at −1 and 0.38 eV at −2. Since the first supercell's size can decide between close structures, one more of them, at a charge of +1, was relaxed in r²SCAN in a larger one too. No clearly lower state came of that.", "Only its likeliest places and some random ones were calculated, so a lower one may have been missed.", "A guest that takes a host atom's site, and leaves that atom between the others, can count as this defect too, but the search often misses such forms. The values aren't compared with those of the two as separate defects, which may cost less.", "At a charge of −2 the larger supercell changed the energy by far more than is usual, so the two cells may have relaxed to different structures, and the energies and levels there are less sure.", "Only the nearest neighbours are listed, so longer bonds may be left out.", "Every value leaves out spin–orbit coupling, which in r²SCAN hardly changes the host's gap.", "The host was relaxed with its symmetry kept. On a coarser k-mesh that both codes took, VASP's gap with the supercell's PAW files differs from our DFT code's in HSE06 by −0.011 eV (−0.2%), and in DD-RSH-CAM by −0.051 eV (−0.8%). The conduction-band bottom is set by our DFT code's gap, so depths below it from VASP's cells would change by as much against VASP's own.", "DD-RSH-CAM's share of exact exchange comes from the electronic permittivity in r²SCAN, and wasn't made self-consistent. Fitted to the screening in the random-phase approximation on r²SCAN's bands, its inverse range is 1.42 Å⁻¹.", "The search can still miss a lower structure. In 91 settled defects of a random sample, twelve further random starting structures at each charge that they held lowered the least energy at some Fermi level by over 0.1 eV in 11, in r²SCAN's first supercell. The median of those falls was 0.4 eV (17% of the gap), and the largest 1.9 eV. Counting unstable charges too, 27 of 424 states fell by over 0.1 eV. This record's values include no such further random structures.", "At a charge of −2, the stage with random starts replaced the search's earlier state, for a gain of under 0.5 eV. That earlier state didn't go on to any larger supercell or hybrid, where it could be the lower. ", "To scale any error here, 0.1 eV is 1.9% of this crystal's gap in HSE06. The tests and other runs of ours that the methods' notes cite mostly used earlier builds of the programs."], "on r²SCAN": ["Aligned by the mean electrostatic potential, HSE06's valence-band top lies 0.62 eV below r²SCAN's, and its conduction-band bottom 0.05 eV above r²SCAN's, whose gap is 4.67 eV with the supercell's settings. Unless it is said below, a deep level stays put while those edges move, so its depth changes by that edge's shift.", "With r²SCAN, VASP also relaxed the states that are stable or nearly so in a larger supercell, of 128 atoms whose images lie 11.9 Å apart, and corrected them likewise. That changed their energies by −0.02 eV at +3, −0.03 eV at +2, −0.03 eV at +1, +0.30 eV at 0, +0.45 eV at −1 and +0.64 eV at −2. The results include those changes, while the structures and the relaxation that follows a capture are the first cell's. Any other charge takes the change of the nearest one that was repeated. Counting from the valence-band top, the first cell alone gave (+3/+2) at 1.35 eV; (+2/+1) at 2.14 eV; (+1/0) at 3.34 eV; (0/−1) at 4.16 eV. A still larger cell might move (+1/0) and (0/−1) by up to as much again, either way.", "At a charge of +3, it has 6 N at 1.93 to 2.17 Å and 3 Al at 2.22 Å. At a charge of +2, with one unpaired electron and 80% of the atoms' spin on one Co, it has 6 N at 1.93 to 2.31 Å and 3 Al at 2.20 to 2.24 Å. At a charge of +1, with two unpaired electrons and 85% of the atoms' spin on one Co, it has 6 N at 1.99 to 2.40 Å and 3 Al at 2.23 Å. At a charge of 0, with one unpaired electron and 91% of the atoms' spin on one Co, it has 2 N at 1.85 to 1.89 Å and 2 Al at 2.12 to 2.21 Å, and one Al atom has moved 1.0 Å away from it. At a charge of −1, it has 2 N at 1.88 to 1.97 Å and 2 Al at 2.10 to 2.20 Å, and one Al atom has moved 0.9 Å away from it.", "At a charge of +2 the defect can capture an electron from the conduction-band bottom, which frees 3.20 eV. The atoms then move, by 1.6 amu^½ Å in mass-weighted distance, and give 0.66 eV to phonons, so the emission peaks at 2.54 eV. Of that relaxation, 0.22 eV is the correction for the cell's size, mostly for the ions' polarisation beyond it. The motion and its forces are only those within the cell. By the forces that set off that motion, the phonons' mean energy is 81 meV, and so the Huang–Rhys factor is 8.1. That makes the band 0.54 eV wide at half its height in the cold, and 0.57 eV at 300 K. The two states' parabolas cross 2.5 eV up, which is the classical barrier to capture without light. Any error in HSE06's gap passes into these energies. Stiff modes rule the phonons' mean energy, so the Huang–Rhys factor is a lower bound. This isn't the light of a transition within Co's own d or f shells, which wasn't calculated. In our tests of an earlier version of this method in GaN, emission peaks were 0.15 to 0.9 eV too low, or 4 to 26% of its gap.", "Where Co has a partly filled d or f shell, its levels are less sure, since r²SCAN misplaces such a shell.", "With the Fermi level at the valence-band top, the formation energy is 21.34 eV at a charge of −3. By these runs that charge is never stable, and in a larger cell the defect may not keep it.", "With the Fermi level less than 0.66 eV above the valence-band top its energy is below zero, so it would form until it had pushed the Fermi level back.", "The size correction reaches 2.8 eV in the first supercell, so the energy at a charge of +3 is less sure. HSE06 often makes so wide a gap too narrow, by a few tenths of an eV or, in the widest, by over 2 eV, so levels may lie further from one edge or both than is given, and one just inside the true gap may be missed. The edges' error also passes into the formation energies of charged states, and of those with a shallow or localised carrier.", "The chemical potentials rest on energies at 0 K in r²SCAN, by our DFT code, of the elements, the host and any competing phases, each relaxed within its symmetry and searched for lower magnetic states in small cells. Those phases were picked from lists of known and predicted crystals by earlier calculations and learned potentials' estimates, so one may have been missed. Unmeasured cells that seem to be only the host with a little of the guest weren't counted.", "No charge more positive than +3 was calculated, though it may reach one, so a level may be missing, and the formation energy too high."], "on HSE06": ["Our DFT code then relaxed the perfect cell and ten of the defect's structures in HSE06, on the same lattice. The perfect cell's atoms moved by up to 0.01 Å, which gained 0.01 eV, and the defect's structures were given the same moves beforehand. The valence-band top and the gap of 5.35 eV are HSE06's by our DFT code for the crystal's own cell, whose atoms were relaxed likewise, but on a k-mesh and with its symmetry kept. That hardly changed the gap.", "At each structure's end our DFT code searched for a lower electronic state, with the net spin free. The atoms were held in that search, so it can miss a state that is lower only once they have moved. For the states that count it found none more than 0.03 eV lower.", "At a charge of +2 the defect was also relaxed from the structure and spin that it has in DD-RSH-CAM, which gave no clearly lower state that it holds tightly. At a charge of −1 the defect was also relaxed from the structure and spin that it has in DD-RSH-CAM, which gave no clearly lower state that it holds tightly.", "With r²SCAN, VASP also relaxed the states that are stable or nearly so in a larger supercell, of 128 atoms whose images lie 11.9 Å apart, and corrected them likewise. That changed their energies by −0.02 eV at +3, −0.03 eV at +2, −0.03 eV at +1, +0.30 eV at 0, +0.45 eV at −1 and +0.64 eV at −2. HSE06 wasn't run in that cell, and its energies at those charges are given the same changes. A still larger cell might move a level by up to as much again, either way. Any other charge takes the change of the nearest one that was repeated.", "As the Fermi level rises through the gap, the defect's charge goes from +3 to +2, then +1, then 0, then −1. (+3/+2) lies 0.94 eV above the valence-band top and 4.40 eV below the conduction-band bottom. (+2/+1) lies 1.95 eV above the valence-band top and 3.40 eV below the conduction-band bottom. (+1/0) lies 3.85 eV above the valence-band top and 1.49 eV below the conduction-band bottom. (0/−1) lies 4.73 eV above the valence-band top and 0.62 eV below the conduction-band bottom.", "Counting from the valence-band top, the study from r²SCAN's energies, in the same gap, has (+3/+2) at 1.34 eV; (+2/+1) at 2.15 eV; (+1/0) at 3.67 eV; (0/−1) at 4.31 eV.", "At a charge of +3, it has 6 N at 1.93 to 2.15 Å and 3 Al at 2.23 Å. At a charge of +2, with one unpaired electron and 79% of the atoms' spin on one Co, it has 6 N at 1.93 to 2.28 Å and 3 Al at 2.20 to 2.25 Å. At a charge of +1, with two unpaired electrons and 85% of the atoms' spin on one Co, it has 6 N at 2.00 to 2.37 Å and 3 Al at 2.23 Å. At a charge of 0, with one unpaired electron and 88% of the atoms' spin on one Co, it has 2 N at 1.85 to 1.88 Å and 2 Al at 2.12 to 2.21 Å, and one Al atom has moved 1.0 Å away from it. At a charge of −1, it has 2 N at 1.88 to 1.96 Å and 2 Al at 2.10 to 2.20 Å, and one Al atom has moved 0.9 Å away from it.", "The defect's own relaxation in HSE06 gained 0.02 eV at +3, 0.01 eV at +2, 0.02 eV at +1, 0.01 eV at 0, 0.02 eV at −1, 0.03 eV at −2 and 0.02 eV at −3.", "At a charge of +2 the defect can capture an electron from the conduction-band bottom, which frees 3.40 eV. The atoms then move, by 1.6 amu^½ Å in mass-weighted distance, and give 0.81 eV to phonons, so the emission peaks at 2.59 eV. Of that relaxation, 0.23 eV is the correction for the cell's size, mostly for the ions' polarisation beyond it. The motion and its forces are only those within the cell. By the forces that set off that motion, the phonons' mean energy is 84 meV, and so the Huang–Rhys factor is 9.6. That makes the band 0.61 eV wide at half its height in the cold, and 0.64 eV at 300 K. The two states' parabolas cross 2.1 eV up, which is the classical barrier to capture without light. Any error in HSE06's gap passes into these energies. Stiff modes rule the phonons' mean energy, so the Huang–Rhys factor is a lower bound. This isn't the light of a transition within Co's own d or f shells, which wasn't calculated. This hybrid's light, as it's calculated here, wasn't checked against measurement.", "Where Co has a partly filled d or f shell, its levels are less sure, since its starting structures and spins come from semilocal functionals, and a hybrid too can misplace such a shell.", "HSE06 often makes so wide a gap too narrow, by a few tenths of an eV or, in the widest, by over 2 eV, so levels may lie further from one edge or both than is given, and one just inside the true gap may be missed.", "No charge more positive than +3 was calculated, though it may reach one, so a level may be missing, and the formation energy too high."], "on DD-RSH-CAM": ["Our DFT code then relaxed the perfect cell and ten of the defect's structures in DD-RSH-CAM, on the same lattice. The perfect cell's atoms moved by up to 0.01 Å, which gained 0.01 eV, and the defect's structures were given the same moves beforehand. The valence-band top and the gap of 6.00 eV are DD-RSH-CAM's by our DFT code for the crystal's own cell, whose atoms were relaxed likewise, but on a k-mesh and with its symmetry kept. That hardly changed the gap. DD-RSH-CAM's share of exact exchange falls from 100% at short range to 22% at long range, which is the inverse of the crystal's electronic permittivity, and is half way between at 0.3 Å.", "At each structure's end our DFT code searched for a lower electronic state, with the net spin free. The atoms were held in that search, so it can miss a state that is lower only once they have moved. At a charge of +2 the state that counts is that search's, with three unpaired electrons, and lies 0.84 eV below the state with one unpaired electron from which the search began, which is part of its gain on relaxing. At a charge of −1 the state that counts is that search's, with opposed moments and no net spin, and lies 0.41 eV below the state with no net spin from which the search began, which is part of its gain on relaxing. At a charge of −3 the state that counts is that search's, with opposed moments and no net spin, and lies 0.64 eV below the state with no net spin from which the search began, which is part of its gain on relaxing.", "At a charge of +2 the defect was also relaxed from the structure and spin that it has in HSE06, which gave no clearly lower state that it holds tightly. At a charge of −1 the defect was also relaxed from the structure and spin that it has in HSE06, which gave no clearly lower state that it holds tightly.", "With r²SCAN, VASP also relaxed the states that are stable or nearly so in a larger supercell, of 128 atoms whose images lie 11.9 Å apart, and corrected them likewise. That changed their energies by −0.02 eV at +3, −0.03 eV at +2, −0.03 eV at +1, +0.30 eV at 0, +0.45 eV at −1 and +0.64 eV at −2. DD-RSH-CAM wasn't run in that cell, and its energies at those charges are given the same changes. A still larger cell might move a level by up to as much again, either way. Any other charge takes the change of the nearest one that was repeated.", "As the Fermi level rises through the gap, the defect's charge goes from +3 to +2, then +1, then 0, then −1. (+3/+2) lies 0.05 eV above the valence-band top and 5.95 eV below the conduction-band bottom. (+2/+1) lies 3.19 eV above the valence-band top and 2.81 eV below the conduction-band bottom. (+1/0) lies 5.14 eV above the valence-band top and 0.86 eV below the conduction-band bottom. (0/−1) lies 5.64 eV above the valence-band top and 0.37 eV below the conduction-band bottom.", "Counting from the valence-band top, the study from r²SCAN's energies, in HSE06's gap of 5.3 eV, has (+3/+2) at 1.34 eV; (+2/+1) at 2.15 eV; (+1/0) at 3.67 eV; (0/−1) at 4.31 eV. That puts (+3/+2) 4.01 eV, (+2/+1) 3.20 eV, (+1/0) 1.68 eV and (0/−1) 1.04 eV below HSE06's conduction-band bottom.", "At a charge of +3, it has 6 N at 1.92 to 2.15 Å and 3 Al at 2.24 Å. At a charge of +2, with three unpaired electrons and 87% of the atoms' spin on one Co, it has 6 N at 1.99 to 2.29 Å and 3 Al at 2.25 Å. At a charge of +1, with two unpaired electrons and 90% of the atoms' spin on one Co, it has 6 N at 2.05 to 2.30 Å and 3 Al at 2.18 Å. At a charge of 0, with one unpaired electron and 75% of the atoms' spin on one Co, it has 2 N at 1.90 to 1.93 Å and 2 Al at 2.15 to 2.21 Å, and one Al atom has moved 1.0 Å away from it. At a charge of −1, it has 2 N at 1.94 to 1.98 Å and 2 Al at 2.16 to 2.22 Å, and one Al atom has moved 1.0 Å away from it.", "The defect's own relaxation in DD-RSH-CAM gained 0.05 eV at +3, 0.87 eV at +2, 0.06 eV at +1, 0.09 eV at 0, 0.59 eV at −1, 0.18 eV at −2 and 0.74 eV at −3.", "At a charge of +1 the defect can capture a hole from the valence-band top, which frees 3.19 eV. The atoms then move, by 0.9 amu^½ Å in mass-weighted distance, and give 0.71 eV to phonons, so the emission peaks at 2.48 eV. Of that relaxation, 0.22 eV is the correction for the cell's size, mostly for the ions' polarisation beyond it. The motion and its forces are only those within the cell. By the forces that set off that motion, the phonons' mean energy is 92 meV, and so the Huang–Rhys factor is 7.7. That makes the band 0.60 eV wide at half its height in the cold, and 0.62 eV at 300 K. The two states' parabolas cross 2.2 eV up, which is the classical barrier to capture without light. Any error in DD-RSH-CAM's gap passes into these energies. Stiff modes rule the phonons' mean energy, so the Huang–Rhys factor is a lower bound. This isn't the light of a transition within Co's own d or f shells, which wasn't calculated. This hybrid's light, as it's calculated here, wasn't checked against measurement.", "Where Co has a partly filled d or f shell, its levels are less sure, since its starting structures and spins come from semilocal functionals, and a hybrid too can misplace such a shell. That near the valence-band top, and at so high a charge, (+3/+2) may not lie in the gap at all, given the error of the correction for the cell's size."]}, "run_times": ["HSE06 single point, with a search for lower states, in our DFT code, 2 runs (64 to 65 atoms): 113 to 339 s each on 8 vCPUs (AMD EPYC, Intel Xeon).", "HSE06 relaxation, with a search for lower states, in our DFT code, 11 runs (64 to 65 atoms): 65 to 1,541 s each on 8 vCPUs (AMD EPYC, Intel Xeon).", "HSE06 band edges of the host in our DFT code (16 atoms): 15 s on 16 vCPUs (AMD EPYC).", "HSE06 relaxation of the host's own cell in our DFT code (16 atoms): 73 s on 8 vCPUs (Intel Xeon).", "HSE06 band edges of the host in our DFT code (16 atoms): 43 s on 8 vCPUs (AMD EPYC).", "DD-RSH-CAM single point, with a search for lower states, in our DFT code, 2 runs (64 to 65 atoms): 198 to 607 s each on 8 vCPUs (AMD EPYC, Intel Xeon).", "DD-RSH-CAM relaxation, with a search for lower states, in our DFT code, 11 runs (64 to 65 atoms): 95 to 9,637 s each on 8 vCPUs (AMD EPYC, Intel Xeon).", "DD-RSH-CAM band edges of the host in our DFT code (16 atoms): 23 s on 16 vCPUs (AMD EPYC).", "DD-RSH-CAM relaxation of the host's own cell in our DFT code (16 atoms): 127 s on 8 vCPUs (Intel Xeon).", "DD-RSH-CAM band edges of the host in our DFT code (16 atoms): 192 s on 8 vCPUs (Intel Xeon).", "HSE06 single point of a reference in our DFT code (2 atoms): 349 s on 8 vCPUs (AMD EPYC).", "r²SCAN single point, with a search for lower states, in our DFT code, 6 runs (64 to 65 atoms): 20 to 136 s each on 8 vCPUs (AMD EPYC, Intel Xeon).", "r²SCAN single point of a reference in our DFT code (2 atoms): 28 s on 8 vCPUs (AMD EPYC).", "G₀W₀ of the host in our DFT code (16 atoms): 19 s on 16 vCPUs (AMD EPYC).", "G₀W₀ of a doped supercell in our DFT code, 2 runs (65 atoms): 32 to 58 s each on 16 vCPUs (AMD EPYC, Intel Xeon)."]}